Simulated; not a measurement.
{"formula": "Mg16CuAl12", "space_group": "Cm", "property": "Bader charges", "method": {"name": "r²SCAN, with Bader's analysis of the density", "program": "our DFT code", "known_error": "In our tests on over 100 crystals, our DFT code's and VASP's mean charges of an element differed by 0.01 e in the median, and by about 0.3 e at most, in perchlorates, where our DFT code's match a calculation with all the electrons."}, "notes": ["Sites are numbered by element in the order of the structure's list, and are given only where an element's atoms differ by 0.05 e or more.", "A Bader charge is not an oxidation state: in a salt it's usually smaller, and in an alloy it also counts how the atoms share the space.", "Our own script averages the atoms' charges, and gives any maximum of the density on a bond between two like atoms of a non-metal or metalloid to those atoms.", "Electrons between the atoms, as in an electride, count as an atom's unless the density has a maximum there."], "structure": {"cell": {"a": 10.384, "b": 14.629, "c": 8.959, "beta": 124.55}, "sites": [["Mg", "2a", 0, 0, 0], ["Mg", "2a", 0.0095, 0, 0.356], ["Mg", "2a", 0.3156, 0, 0.0572], ["Mg", "2a", 0.3813, 0, 0.6878], ["Mg", "4b", 0.018, 0.3086, 0.6617], ["Mg", "4b", 0.0469, 0.3677, 0.3604], ["Mg", "4b", 0.2033, 0.2013, 0.0304], ["Mg", "4b", 0.3297, 0.3258, 0.3541], ["Mg", "4b", 0.3466, 0.3409, 0.7504], ["Mg", "4b", 0.4483, 0.1548, 0.9509], ["Cu", "2a", 0.6791, 0, 0.7058], ["Al", "2a", 0.6428, 0, 0.1772], ["Al", "2a", 0.8176, 0, 0.5433], ["Al", "4b", 0.0974, 0.0928, 0.7139], ["Al", "4b", 0.186, 0.1854, 0.5324], ["Al", "4b", 0.2302, 0.408, 0.9812], ["Al", "4b", 0.2695, 0.0912, 0.3372], ["Al", "4b", 0.4987, 0.3133, 0.1635]], "relaxed_in": "r²SCAN", "starting_structure": "a calculated one from the Alexandria database"}, "values": {"mean_charges_e": {"Mg": 1.4, "Cu": -1.98, "Al": -1.7}, "charges_of_unlike_sites_e": {"Mg1": 1.45, "Mg2": 1.5, "Mg3": 1.36, "Mg4": 1.41, "Mg5": 1.36, "Mg6": 1.41, "Mg7": 1.38, "Mg8": 1.4, "Mg9": 1.42, "Mg10": 1.33, "Al1": -2.11, "Al2": -0.88, "Al3": -1.87, "Al4": -1.88, "Al5": -1.3, "Al6": -1.75, "Al7": -1.88}, "mean_basin_volumes_Å3": {"Mg": 8.0, "Cu": 29.6, "Al": 33.6}}, "ground_state": {"method": "r²SCAN", "program": "our DFT code", "energy_above_hull_meV_per_atom": 22, "magnetic_order": "none"}, "run_times": {"this_property": ["Our DFT code, r²SCAN single point with Bader charges (29 atoms, 180 k-points): 55 s on 16 vCPUs (AMD EPYC)."]}}